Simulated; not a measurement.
{"formula": "Y4Ru3Cu", "space_group": "P4/mmm", "property": "optical response and colour of a metal", "method": {"name": "r²SCAN", "program": "our DFT code", "known_error": "In our tests on 21 metals, its reflectance near 633 nm missed the measured one by 4 percentage points in the median, but by 19 to 28 in copper, TiN and AuAl₂, and in an earlier test by 38 in VN."}, "notes": ["The spectrum is that of independent particles, without local fields or spin–orbit coupling. The free electrons' damping isn't calculated, but taken as 0.1 eV. The transitions between bands are smeared by 0.1 eV, and their lifetimes, which would smooth peaks and dips, are left out.", "A reflectance is a flat surface's at normal incidence, and the colour is that of its mirror reflection in daylight. They and ε are means over polarisations. The film is free-standing and has that mean ε, and the sunlight is AM1.5G. The sphere is far smaller than the wavelength, and a value for a range is a mean over photon energy.", "The lowest plasmon is taken as the first energy at which ε₁ rises through zero with an ε₂ under 2, or under 5 if that zero is sharp. The strongest peak of energy loss can lie far higher. Over 8 eV ε₁ often grazes zero, so the plasmon can be many eV wide, and another zero could have counted. Its energy hasn't been tested against measurement."], "structure": {"cell": {"a": 4.821, "c": 6.806}, "sites": [["Y", "4i", 0, 0.5, 0.2454], ["Ru", "1a", 0, 0, 0], ["Ru", "1b", 0, 0, 0.5], ["Ru", "1c", 0.5, 0.5, 0], ["Cu", "1d", 0.5, 0.5, 0.5]], "relaxed_in": "r²SCAN", "starting_structure": "a calculated one from the Alexandria database"}, "values": {"unscreened_plasma_energy_of_free_electrons_eV": 4.42, "least_unscreened_plasma_energy_over_polarisations_eV": 4.18, "polarisation_of_plasmon_and_onset": "along c", "lowest_plasmon_eV": 11.5, "interband_onset_eV": null, "reflectance_percent": {"450 nm": 44, "550 nm": 50, "633 nm": 55, "650 nm": 56}, "permittivity_at_633_nm": {"ε1": -3.7, "ε2": 16}, "interband_ε2": {"0.5 eV": 82, "0.75 eV": 48, "1 eV": 30, "1.25 eV": 22, "1.5 eV": 18, "2 eV": 16, "3 eV": 10, "5 eV": 9.7}, "plasmonic_quality_−ε1/ε2_at_633_nm": 0.23, "colour_CIELAB": {"L*": 77, "a*": 2, "b*": 7, "C*": 7}, "sunlight_absorbed_by_an_opaque_piece_percent": 41, "daylight_through_a_10_nm_film_percent": 31, "width_of_hyperbolic_range_eV": 0.0, "absorption_of_a_small_sphere_in_water_um2_per_um3": {"400 to 700 nm": 20, "700 to 1350 nm": 6.2}, "mean_interband_ε2_from_800_to_2500_nm": 36}, "ground_state": {"method": "r²SCAN", "program": "our DFT code", "energy_above_hull_meV_per_atom": 0, "magnetic_order": "none"}, "repeats": [{"of": "a metal's optical spectrum", "report": ["Where the record gives no value, any figure that this repeat has for it isn't a value either.", "Optical spectrum by independent particles, in VASP with r²SCAN, on the structure that r²SCAN relaxed in our DFT code, without local fields or spin–orbit coupling. It takes from our DFT code what the highest bands add to ε₁. The free electrons' damping isn't calculated, but taken as 0.1 eV. VASP smears the transitions by 0.25 eV, against 0.1 in our DFT code, so more of the lowest ones' absorption can show at 0.5 eV.", "The free electrons' plasma energy is 4.13 eV (3.8 across c and 4.7 along c). The plasmon is given for light polarised along c, where the crystal conducts best. That polarisation's ε₁ first rises through zero at 2.77 eV, but with an ε₂ of 10 that is too damped to count as a plasmon. The lowest zero that is sharp, or has little loss, is the plasmon at 11.52 eV.", "The transitions between bands give a mean ε₂ of 94 at 0.5 eV, 32 at 1 eV, 15 at 2 eV, 10 at 3 eV and 9.5 at 5 eV. Up to 8 eV, it has a peak of 13 at 3.9 eV. For light polarised along c, their ε₂ is already over 1 at 0.3 eV, the lowest energy that is looked at, so no onset is given. A clear window, in which it stays under 1 just above the plasmon, is looked for only where the plasmon lies under 5 eV.", "At 633 nm (1.96 eV) the mean ε is −3.5 + 16i, so that −ε₁/ε₂ is 0.22, and a flat surface reflects 55%, as a mean over polarisations.", "It reflects 44% at 450 nm, 50% at 550 nm and 56% at 650 nm. In daylight that is a lightness L* of 76, with a* = 1 (red is positive and green negative) and b* = 7 (yellow is positive and blue negative), for a chroma of 7.", "An opaque piece absorbs 41% of sunlight (AM1.5G), and a free film 10 nm thick, with its ε averaged over directions, would pass 31% of daylight.", "A sphere of it in water, far smaller than the wavelength, has a cross-section for absorption, in μm² for each μm³, of 19 from 400 to 700 nm and 6.1 from 700 to 1350 nm, as means over photon energy. It has no strong, clear peak between 0.5 and 5 eV, but rises to 56 by 5 eV. The sphere's plasmon needs ε₁ near −3.5 and a small ε₂.", "From 800 to 2500 nm the transitions between bands give a mean ε₂ of 38. Within that range their ε₂ is 94 at 0.5 eV, 48 at 0.75 eV, 32 at 1 eV, 24 at 1.25 eV and 20 at 1.5 eV.", "From 4.05 eV to 4.23 eV, ε₁ is negative for one polarisation and positive for another, and that is the widest of several such stretches. But to count as hyperbolic it has to be larger in size than ε₂ in both, and no such range is 0.05 eV wide. Within that stretch it comes nearest at 4.12 eV, where ε is 0.44 + 13i across c and −0.52 + 13i along c.", "These values are from the mean of the spectra on several k-meshes, whose plasma energies are 4.0, 4.1 and 4.2 eV."]}], "notes_on_the_results": {"notes": ["The free electrons' plasma energy is 4.42 eV (4.2 across c and 4.9 along c). The plasmon is given for light polarised along c, where the crystal conducts best. That polarisation's ε₁ first rises through zero at 2.85 eV, but with an ε₂ of 9.8 that is too damped to count as a plasmon. The lowest zero that is sharp, or has little loss, is the plasmon at 11.50 eV.", "Up to 8 eV, the mean ε₂ of the transitions between bands has a local peak of 14 at 3.8 eV. For light polarised along c, the ε₂ of the transitions between bands is already over 1 at 0.3 eV, the lowest energy that is looked at, so no onset is given. A clear window, in which it stays under 1 just above the plasmon, is looked for only where the plasmon lies under 5 eV.", "Between 0.5 and 5 eV, a small sphere of it in water absorbs with its most prominent peak at 3.08 eV, where its cross-section for each volume is 26 μm² per μm³ and ε is 1.8 + 9.1i for the polarisation that absorbs most. By 5 eV that cross-section has risen further, to 55. The sphere's plasmon needs ε₁ near −3.5 and a small ε₂.", "From 4.02 eV to 4.32 eV, ε₁ is negative for one polarisation and positive for another, and that is the widest of several such stretches. But to count as hyperbolic it has to be larger in size than ε₂ in both, and no such range is 0.05 eV wide. Within that stretch it comes nearest at 4.24 eV, where ε is 0.63 + 13i across c and −1.4 + 13i along c."]}, "run_times": {"this_property": ["Our DFT code, r²SCAN single point with independent-particle optics (8 atoms, 392 k-points, 196-point k-mesh for the optics, 137 bands, k·p interpolation between the k-points): 72 s on 4 vCPUs (AMD EPYC)."]}}